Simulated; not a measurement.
{"series": "A molecule breaks one of a surface atom's bonds (the etchant: Cl₂; the proton's relay: none; the surface: α-quartz SiO₂(10-10) with 7.6 vicinal silanols per nm²; the site: 1; the atom's end groups at first: F; the kind of bond: one to the solid; the earlier steps' gas: HF)", "what_changes": "the number of earlier steps on that atom", "about": "These values are gathered from the members' own records, and the series may have further members that aren't given here. A pair of members is compared in the methods that have both. The methods disagree on it if two put it in opposite orders, each by more than any stated margin, and it's otherwise too close to tell if one is within that margin. Signs are counted likewise. A percentage is null where the mean size is within the margin. Agreement between methods doesn't show that they're right.", "quantities": [{"quantity": "the barrier from the lowest earlier minimum on the surface to the saddle, in eV", "methods_and_checks": ["Plane-wave PAW DFT on slabs in VASP 6.6.1, with no zero-point terms. A learned potential proposed the structures, r²SCAN+rVV10 converged them, and any other method is a single point on those. Where 17 saddles from the same search were set against experiments, mostly for small molecules on silicon and metals, r²SCAN+rVV10's energy from the gas was off by 0.38 eV on average (70% of their mean size), and too low in 16. Against seven measured activation energies of eliminations from silanes, halodisilanes and germanes in the gas, r²SCAN+rVV10 with zero-point terms was off by 0.18 eV on average (8%), and missed our mark on the changes between like reactions (0.28 eV off, or about 100% of their mean size). On those molecules ωB97M-V (7%) and CCSD(T) (5%) met our marks. The highest step of one atom's removal didn't predict the measured activation energies of eight whole etches of Si and SiO₂, and missed our mark. Three of those, all by halogens or their atoms, had a stage for which no path to a stable product was found, and the other five were off by 0.8 eV on average (about 80%). These checks, and any counts of repeated searches, are from calculations in our DFT code, another code. The quickest 26 of 28 steps that were searched afresh in both codes had the same sort of outcome, though in one a search found only a part of the path. Their r²SCAN+rVV10 barriers and other energies differed by a mean 0.018 eV (under 2%), and by at most 0.05 eV but for two reaction energies (0.13 and 0.28 eV), whose searches probably found different products. The other 2 weren't compared. RPBE has no dispersion term, so can put a state that dispersion binds, as it does a large adsorbed molecule, far too high. The methods' agreement is therefore also counted without it. A value “on a cluster” is a hybrid's on the slab, corrected to the named method on a cluster that is cut from it, and so isn't independent of that hybrid's."], "members": [{"member": "0, (*O)₃SiF, bond to *O (a back bond)", "note": "Its own record lists a doubt.", "r²SCAN+rVV10": 3.73, "HSE06-D3(BJ)": 4.17, "rev-vdW-DF2": 3.6, "RPBE": 4.21}, {"member": "1, (*O)₂SiF₂, bond to *O (a back bond)", "note": "Its own record lists a doubt.", "r²SCAN+rVV10": 3.08, "CCSD(T) on a cluster": 3.73, "HSE06-D3(BJ)": 3.39, "rev-vdW-DF2": 2.86, "RPBE": 2.95, "ωB97M-V on a cluster": 3.74}, {"member": "2, (*O)SiF₃, bond to *O (a back bond)", "note": "Its value was withheld."}], "agreement": {"margin": 0.03, "all methods but RPBE and CCSD(T) on a cluster and ωB97M-V on a cluster": {"on_each_member's_sign": {"agree": 2, "disagree": 0}, "on_each_pair's_order": {"agree": 1, "disagree": 0}}, "all methods": {"on_each_member's_sign": {"agree": 2, "disagree": 0}, "on_each_pair's_order": {"agree": 1, "disagree": 0}}, "HSE06-D3(BJ) against r²SCAN+rVV10": {"on_each_member's_sign": {"agree": 2, "disagree": 0}, "on_each_pair's_order": {"agree": 1, "disagree": 0}, "mean_difference": 0.375, "mean_absolute_difference_as_percent_of_the_mean_size": 11.0, "mean_absolute_difference_in_changes_between_members_as_percent_of_their_mean_size": 20.0}, "rev-vdW-DF2 against r²SCAN+rVV10": {"on_each_member's_sign": {"agree": 2, "disagree": 0}, "on_each_pair's_order": {"agree": 1, "disagree": 0}, "mean_difference": -0.175, "mean_absolute_difference_as_percent_of_the_mean_size": 5.1, "mean_absolute_difference_in_changes_between_members_as_percent_of_their_mean_size": 13.8}, "RPBE against r²SCAN+rVV10": {"on_each_member's_sign": {"agree": 2, "disagree": 0}, "on_each_pair's_order": {"agree": 1, "disagree": 0}, "mean_difference": 0.175, "mean_absolute_difference_as_percent_of_the_mean_size": 9.0, "mean_absolute_difference_in_changes_between_members_as_percent_of_their_mean_size": 93.8}}}, {"quantity": "the largest rise on the whole way from the reactants to the products, any desorption included, in eV", "methods_and_checks": ["Plane-wave PAW DFT on slabs in VASP 6.6.1, with no zero-point terms. A learned potential proposed the structures, r²SCAN+rVV10 converged them, and any other method is a single point on those. Where 17 saddles from the same search were set against experiments, mostly for small molecules on silicon and metals, r²SCAN+rVV10's energy from the gas was off by 0.38 eV on average (70% of their mean size), and too low in 16. Against seven measured activation energies of eliminations from silanes, halodisilanes and germanes in the gas, r²SCAN+rVV10 with zero-point terms was off by 0.18 eV on average (8%), and missed our mark on the changes between like reactions (0.28 eV off, or about 100% of their mean size). On those molecules ωB97M-V (7%) and CCSD(T) (5%) met our marks. The highest step of one atom's removal didn't predict the measured activation energies of eight whole etches of Si and SiO₂, and missed our mark. Three of those, all by halogens or their atoms, had a stage for which no path to a stable product was found, and the other five were off by 0.8 eV on average (about 80%). These checks, and any counts of repeated searches, are from calculations in our DFT code, another code. The quickest 26 of 28 steps that were searched afresh in both codes had the same sort of outcome, though in one a search found only a part of the path. Their r²SCAN+rVV10 barriers and other energies differed by a mean 0.018 eV (under 2%), and by at most 0.05 eV but for two reaction energies (0.13 and 0.28 eV), whose searches probably found different products. The other 2 weren't compared. RPBE has no dispersion term, so can put a state that dispersion binds, as it does a large adsorbed molecule, far too high. The methods' agreement is therefore also counted without it. A value “on a cluster” is a hybrid's on the slab, corrected to the named method on a cluster that is cut from it, and so isn't independent of that hybrid's."], "members": [{"member": "0, (*O)₃SiF, bond to *O (a back bond)", "note": "Its own record lists a doubt.", "r²SCAN+rVV10": 3.73, "HSE06-D3(BJ)": 4.17, "rev-vdW-DF2": 3.6, "RPBE": 4.29}, {"member": "1, (*O)₂SiF₂, bond to *O (a back bond)", "note": "Its own record lists a doubt.", "r²SCAN+rVV10": 3.08, "CCSD(T) on a cluster": 3.73, "HSE06-D3(BJ)": 3.39, "rev-vdW-DF2": 2.86, "RPBE": 3.09, "ωB97M-V on a cluster": 3.74}, {"member": "2, (*O)SiF₃, bond to *O (a back bond)", "note": "Its value was withheld."}], "agreement": {"margin": 0.03, "all methods but RPBE and CCSD(T) on a cluster and ωB97M-V on a cluster": {"on_each_member's_sign": {"agree": 2, "disagree": 0}, "on_each_pair's_order": {"agree": 1, "disagree": 0}}, "all methods": {"on_each_member's_sign": {"agree": 2, "disagree": 0}, "on_each_pair's_order": {"agree": 1, "disagree": 0}}, "HSE06-D3(BJ) against r²SCAN+rVV10": {"on_each_member's_sign": {"agree": 2, "disagree": 0}, "on_each_pair's_order": {"agree": 1, "disagree": 0}, "mean_difference": 0.375, "mean_absolute_difference_as_percent_of_the_mean_size": 11.0, "mean_absolute_difference_in_changes_between_members_as_percent_of_their_mean_size": 20.0}, "rev-vdW-DF2 against r²SCAN+rVV10": {"on_each_member's_sign": {"agree": 2, "disagree": 0}, "on_each_pair's_order": {"agree": 1, "disagree": 0}, "mean_difference": -0.175, "mean_absolute_difference_as_percent_of_the_mean_size": 5.1, "mean_absolute_difference_in_changes_between_members_as_percent_of_their_mean_size": 13.8}, "RPBE against r²SCAN+rVV10": {"on_each_member's_sign": {"agree": 2, "disagree": 0}, "on_each_pair's_order": {"agree": 1, "disagree": 0}, "mean_difference": 0.285, "mean_absolute_difference_as_percent_of_the_mean_size": 8.4, "mean_absolute_difference_in_changes_between_members_as_percent_of_their_mean_size": 84.6}}}, {"quantity": "the saddle's energy from the gas, in eV", "methods_and_checks": ["Plane-wave PAW DFT on slabs in VASP 6.6.1, with no zero-point terms. A learned potential proposed the structures, r²SCAN+rVV10 converged them, and any other method is a single point on those. Where 17 saddles from the same search were set against experiments, mostly for small molecules on silicon and metals, r²SCAN+rVV10's energy from the gas was off by 0.38 eV on average (70% of their mean size), and too low in 16. Against seven measured activation energies of eliminations from silanes, halodisilanes and germanes in the gas, r²SCAN+rVV10 with zero-point terms was off by 0.18 eV on average (8%), and missed our mark on the changes between like reactions (0.28 eV off, or about 100% of their mean size). On those molecules ωB97M-V (7%) and CCSD(T) (5%) met our marks. The highest step of one atom's removal didn't predict the measured activation energies of eight whole etches of Si and SiO₂, and missed our mark. Three of those, all by halogens or their atoms, had a stage for which no path to a stable product was found, and the other five were off by 0.8 eV on average (about 80%). These checks, and any counts of repeated searches, are from calculations in our DFT code, another code. The quickest 26 of 28 steps that were searched afresh in both codes had the same sort of outcome, though in one a search found only a part of the path. Their r²SCAN+rVV10 barriers and other energies differed by a mean 0.018 eV (under 2%), and by at most 0.05 eV but for two reaction energies (0.13 and 0.28 eV), whose searches probably found different products. The other 2 weren't compared. RPBE has no dispersion term, so can put a state that dispersion binds, as it does a large adsorbed molecule, far too high. The methods' agreement is therefore also counted without it. A value “on a cluster” is a hybrid's on the slab, corrected to the named method on a cluster that is cut from it, and so isn't independent of that hybrid's."], "members": [{"member": "0, (*O)₃SiF, bond to *O (a back bond)", "note": "Its own record lists a doubt.", "r²SCAN+rVV10": 3.36, "HSE06-D3(BJ)": 3.85, "rev-vdW-DF2": 3.27, "RPBE": 4.29}, {"member": "1, (*O)₂SiF₂, bond to *O (a back bond)", "note": "Its own record lists a doubt.", "r²SCAN+rVV10": 2.7, "CCSD(T) on a cluster": 3.4, "HSE06-D3(BJ)": 3.06, "rev-vdW-DF2": 2.52, "RPBE": 3.09, "ωB97M-V on a cluster": 3.42}, {"member": "2, (*O)SiF₃, bond to *O (a back bond)", "note": "Its value was withheld."}], "agreement": {"margin": 0.03, "all methods but RPBE and CCSD(T) on a cluster and ωB97M-V on a cluster": {"on_each_member's_sign": {"agree": 2, "disagree": 0}, "on_each_pair's_order": {"agree": 1, "disagree": 0}}, "all methods": {"on_each_member's_sign": {"agree": 2, "disagree": 0}, "on_each_pair's_order": {"agree": 1, "disagree": 0}}, "HSE06-D3(BJ) against r²SCAN+rVV10": {"on_each_member's_sign": {"agree": 2, "disagree": 0}, "on_each_pair's_order": {"agree": 1, "disagree": 0}, "mean_difference": 0.425, "mean_absolute_difference_as_percent_of_the_mean_size": 14.0, "mean_absolute_difference_in_changes_between_members_as_percent_of_their_mean_size": 19.7}, "rev-vdW-DF2 against r²SCAN+rVV10": {"on_each_member's_sign": {"agree": 2, "disagree": 0}, "on_each_pair's_order": {"agree": 1, "disagree": 0}, "mean_difference": -0.135, "mean_absolute_difference_as_percent_of_the_mean_size": 4.5, "mean_absolute_difference_in_changes_between_members_as_percent_of_their_mean_size": 13.6}, "RPBE against r²SCAN+rVV10": {"on_each_member's_sign": {"agree": 2, "disagree": 0}, "on_each_pair's_order": {"agree": 1, "disagree": 0}, "mean_difference": 0.66, "mean_absolute_difference_as_percent_of_the_mean_size": 21.8, "mean_absolute_difference_in_changes_between_members_as_percent_of_their_mean_size": 81.8}}}, {"quantity": "the adsorption energy, in eV", "methods_and_checks": ["Plane-wave PAW DFT on slabs in VASP 6.6.1, with no zero-point terms. A learned potential proposed the structures, r²SCAN+rVV10 converged them, and any other method is a single point on those. Where 17 saddles from the same search were set against experiments, mostly for small molecules on silicon and metals, r²SCAN+rVV10's energy from the gas was off by 0.38 eV on average (70% of their mean size), and too low in 16. Against seven measured activation energies of eliminations from silanes, halodisilanes and germanes in the gas, r²SCAN+rVV10 with zero-point terms was off by 0.18 eV on average (8%), and missed our mark on the changes between like reactions (0.28 eV off, or about 100% of their mean size). On those molecules ωB97M-V (7%) and CCSD(T) (5%) met our marks. The highest step of one atom's removal didn't predict the measured activation energies of eight whole etches of Si and SiO₂, and missed our mark. Three of those, all by halogens or their atoms, had a stage for which no path to a stable product was found, and the other five were off by 0.8 eV on average (about 80%). These checks, and any counts of repeated searches, are from calculations in our DFT code, another code. The quickest 26 of 28 steps that were searched afresh in both codes had the same sort of outcome, though in one a search found only a part of the path. Their r²SCAN+rVV10 barriers and other energies differed by a mean 0.018 eV (under 2%), and by at most 0.05 eV but for two reaction energies (0.13 and 0.28 eV), whose searches probably found different products. The other 2 weren't compared. RPBE has no dispersion term, so can put a state that dispersion binds, as it does a large adsorbed molecule, far too high. The methods' agreement is therefore also counted without it. A value “on a cluster” is a hybrid's on the slab, corrected to the named method on a cluster that is cut from it, and so isn't independent of that hybrid's."], "members": [{"member": "0, (*O)₃SiF, bond to *O (a back bond)", "note": "Its own record lists a doubt.", "r²SCAN+rVV10": -0.36, "CCSD(T) on a cluster": -0.32, "HSE06-D3(BJ)": -0.32, "rev-vdW-DF2": -0.33, "RPBE": 0.07, "ωB97M-V on a cluster": -0.32}, {"member": "1, (*O)₂SiF₂, bond to *O (a back bond)", "note": "Its own record lists a doubt.", "r²SCAN+rVV10": -0.38, "CCSD(T) on a cluster": -0.33, "HSE06-D3(BJ)": -0.33, "rev-vdW-DF2": -0.34, "RPBE": 0.14, "ωB97M-V on a cluster": -0.32}, {"member": "2, (*O)SiF₃, bond to *O (a back bond)", "note": "Its own record lists a doubt.", "r²SCAN+rVV10": -0.32, "CCSD(T) on a cluster": -0.26, "HSE06-D3(BJ)": -0.28, "rev-vdW-DF2": -0.29, "RPBE": 0.13, "ωB97M-V on a cluster": -0.27}], "agreement": {"margin": 0.03, "all methods but CCSD(T) on a cluster and RPBE and ωB97M-V on a cluster": {"on_each_member's_sign": {"agree": 3, "disagree": 0}, "on_each_pair's_order": {"agree": 2, "disagree": 0, "too_close_to_tell": 1}}, "all methods": {"on_each_member's_sign": {"agree": 0, "disagree": 3}, "on_each_pair's_order": {"agree": 1, "disagree": 0, "too_close_to_tell": 2}}, "HSE06-D3(BJ) against r²SCAN+rVV10": {"on_each_member's_sign": {"agree": 3, "disagree": 0}, "on_each_pair's_order": {"agree": 2, "disagree": 0, "too_close_to_tell": 1}, "mean_difference": 0.0433, "mean_absolute_difference_as_percent_of_the_mean_size": 12.3, "mean_absolute_difference_in_changes_between_members_as_percent_of_their_mean_size": 16.7}, "rev-vdW-DF2 against r²SCAN+rVV10": {"on_each_member's_sign": {"agree": 3, "disagree": 0}, "on_each_pair's_order": {"agree": 2, "disagree": 0, "too_close_to_tell": 1}, "mean_difference": 0.0333, "mean_absolute_difference_as_percent_of_the_mean_size": 9.4, "mean_absolute_difference_in_changes_between_members_as_percent_of_their_mean_size": 16.7}, "CCSD(T) on a cluster against r²SCAN+rVV10": {"on_each_member's_sign": {"agree": 3, "disagree": 0}, "on_each_pair's_order": {"agree": 2, "disagree": 0, "too_close_to_tell": 1}, "mean_difference": 0.05, "mean_absolute_difference_as_percent_of_the_mean_size": 14.2, "mean_absolute_difference_in_changes_between_members_as_percent_of_their_mean_size": 33.3}, "RPBE against r²SCAN+rVV10": {"on_each_member's_sign": {"agree": 0, "disagree": 3}, "on_each_pair's_order": {"agree": 1, "disagree": 0, "too_close_to_tell": 2}, "mean_difference": 0.467, "mean_absolute_difference_as_percent_of_the_mean_size": 132.1, "mean_absolute_difference_in_changes_between_members_as_percent_of_their_mean_size": 150.0}, "ωB97M-V on a cluster against r²SCAN+rVV10": {"on_each_member's_sign": {"agree": 3, "disagree": 0}, "on_each_pair's_order": {"agree": 2, "disagree": 0, "too_close_to_tell": 1}, "mean_difference": 0.05, "mean_absolute_difference_as_percent_of_the_mean_size": 14.2, "mean_absolute_difference_in_changes_between_members_as_percent_of_their_mean_size": 33.3}}}, {"quantity": "the reaction energy, in eV", "methods_and_checks": ["Plane-wave PAW DFT on slabs in VASP 6.6.1, with no zero-point terms. A learned potential proposed the structures, r²SCAN+rVV10 converged them, and any other method is a single point on those. Where 17 saddles from the same search were set against experiments, mostly for small molecules on silicon and metals, r²SCAN+rVV10's energy from the gas was off by 0.38 eV on average (70% of their mean size), and too low in 16. Against seven measured activation energies of eliminations from silanes, halodisilanes and germanes in the gas, r²SCAN+rVV10 with zero-point terms was off by 0.18 eV on average (8%), and missed our mark on the changes between like reactions (0.28 eV off, or about 100% of their mean size). On those molecules ωB97M-V (7%) and CCSD(T) (5%) met our marks. The highest step of one atom's removal didn't predict the measured activation energies of eight whole etches of Si and SiO₂, and missed our mark. Three of those, all by halogens or their atoms, had a stage for which no path to a stable product was found, and the other five were off by 0.8 eV on average (about 80%). These checks, and any counts of repeated searches, are from calculations in our DFT code, another code. The quickest 26 of 28 steps that were searched afresh in both codes had the same sort of outcome, though in one a search found only a part of the path. Their r²SCAN+rVV10 barriers and other energies differed by a mean 0.018 eV (under 2%), and by at most 0.05 eV but for two reaction energies (0.13 and 0.28 eV), whose searches probably found different products. The other 2 weren't compared. RPBE has no dispersion term, so can put a state that dispersion binds, as it does a large adsorbed molecule, far too high. The methods' agreement is therefore also counted without it. A value “on a cluster” is a hybrid's on the slab, corrected to the named method on a cluster that is cut from it, and so isn't independent of that hybrid's."], "members": [{"member": "0, (*O)₃SiF, bond to *O (a back bond)", "note": "Its own record lists a doubt. It's to the lowest product found, which is at another bond or site than the path. The path's own is +2.34 eV in r²SCAN+rVV10.", "r²SCAN+rVV10": 1.63, "HSE06-D3(BJ)": 1.79, "rev-vdW-DF2": 1.66, "RPBE": 2.63}, {"member": "1, (*O)₂SiF₂, bond to *O (a back bond)", "note": "Its own record lists a doubt. It's to the lowest product found. The path's own is +1.93 eV in r²SCAN+rVV10.", "r²SCAN+rVV10": 1.64, "HSE06-D3(BJ)": 1.75, "rev-vdW-DF2": 1.59, "RPBE": 2.15}, {"member": "2, (*O)SiF₃, bond to *O (a back bond)", "note": "Its own record lists a doubt.", "r²SCAN+rVV10": 1.44, "CCSD(T) on a cluster": 1.51, "HSE06-D3(BJ)": 1.44, "rev-vdW-DF2": 1.28, "RPBE": 0.98, "ωB97M-V on a cluster": 1.45}], "agreement": {"margin": 0.03, "all methods but RPBE and CCSD(T) on a cluster and ωB97M-V on a cluster": {"on_each_member's_sign": {"agree": 3, "disagree": 0}, "on_each_pair's_order": {"agree": 2, "disagree": 0, "too_close_to_tell": 1}}, "all methods": {"on_each_member's_sign": {"agree": 3, "disagree": 0}, "on_each_pair's_order": {"agree": 2, "disagree": 0, "too_close_to_tell": 1}}, "HSE06-D3(BJ) against r²SCAN+rVV10": {"on_each_member's_sign": {"agree": 3, "disagree": 0}, "on_each_pair's_order": {"agree": 2, "disagree": 0, "too_close_to_tell": 1}, "mean_difference": 0.09, "mean_absolute_difference_as_percent_of_the_mean_size": 5.7, "mean_absolute_difference_in_changes_between_members_as_percent_of_their_mean_size": 80.0}, "rev-vdW-DF2 against r²SCAN+rVV10": {"on_each_member's_sign": {"agree": 3, "disagree": 0}, "on_each_pair's_order": {"agree": 2, "disagree": 0, "too_close_to_tell": 1}, "mean_difference": -0.06, "mean_absolute_difference_as_percent_of_the_mean_size": 5.1, "mean_absolute_difference_in_changes_between_members_as_percent_of_their_mean_size": 95.0}, "RPBE against r²SCAN+rVV10": {"on_each_member's_sign": {"agree": 3, "disagree": 0}, "on_each_pair's_order": {"agree": 2, "disagree": 0, "too_close_to_tell": 1}, "mean_difference": 0.35, "mean_absolute_difference_as_percent_of_the_mean_size": 41.8, "mean_absolute_difference_in_changes_between_members_as_percent_of_their_mean_size": 730.0}}}]}